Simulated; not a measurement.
{"formula": "Cu2O", "space_group": "Pn-3m", "property": "a dopant's or impurity's charge states, levels and formation energy", "of": {"defect": "interstitial Zn"}, "series": ["Guests between the atoms in Cu2O (Pn-3m)", "Zn between the atoms in different crystals"], "results": {"r²SCAN": {"method": {"name": "r²SCAN supercell at one k-point, searched from several starting structures in PBEsol, with more supplied afterwards, corrected for its size, and set against HSE06's band edges, with the energies of the states that are stable or nearly so from a larger supercell of 120 atoms", "program": "VASP 6.6.1 for the supercells and the alignment of the band edges, and our DFT code for the host's permittivities, gap in HSE06 and competing phases, with our own scripts for the search, the relaxations and the size correction", "known_error": "As it's run here, against 10 measured levels of interstitials (all in Si or Ge), this method was 0.08 eV off on average, or 7% of the gap (18% at worst), where guessing mid-gap is 27% off. Any that it didn't find in the gap (2) count as at its edge. That passed our mark. The tests of the method as it's run here weren't blind: the calculation, and our rules for which values count, were refined after results on those cases had been seen, though nothing was fitted to them. Formation energies were checked only for 8 interstitial 3d metals in Si, and were 0.43 eV (16%) from measured ones on average, and mostly too low.", "formation_energies": "They are VASP's, all raised by 0.06 eV, which is our DFT code's difference from it on single points at a charge of 0, each with its own elements. That is because VASP's PAW files here are lighter. At a charge of +2 the shifted energy still lies about 0.10 eV above our DFT code's."}, "values": {"host_band_gap_in_HSE06_eV": 2.03, "stable_charges": [0], "further_charges_may_be_stable": true, "transition_levels": [], "formation_energy_with_fermi_level_at_valence_band_top_eV": {"0": 3.03}, "formation_energy_with_fermi_level_in_mid_gap_eV": 3.03, "growth_for_these_energies": {"favours_the_defect": "most", "chemical_potentials_from_elements_at_0_K_eV": {"Zn": -1.71}, "in_equilibrium_with": ["the phases into which the crystal would decompose, in its place", "elemental Cu", "solid CuO from the Materials Project", "solid ZnO from the Materials Project"]}}, "bader_charges": {"method": "Bader's partition of r²SCAN's density in our DFT code, on VASP's structures and spins, in units of e. They are usually much smaller than formal charges.", "by_the_cell's_charge": {"+2": {"guest": 0.92, "nearest_neighbours": [{"element": "O", "count": 2, "mean_charge": -1.16, "in_the_perfect_crystal": -1.15}]}, "0": {"guest": 0.8, "nearest_neighbours": [{"element": "O", "count": 2, "mean_charge": -1.15, "in_the_perfect_crystal": -1.15}]}}}, "second_code": {"method": "Our DFT code repeated the stable states in r²SCAN as single points on VASP's structures and spins, with its own PAW files and its own energies of the elements. It then searched each for a lower electronic state, with the spin free and the atoms held. The structures, the band edges, any change in a larger supercell and any hydrogen-like estimate are taken from the first calculation, so those aren't checked.", "formation_energy_from_the_elements_in_mid_gap": {"VASP_eV": 1.26, "dft_eV": 1.32, "difference_as_percent": 4.7}, "search_by_charge": {"+2": "It found no state more than 0.05 eV lower.", "0": "It found no state more than 0.05 eV lower."}}}, "HSE06": {"method": {"name": "HSE06 supercell at one k-point, with the atoms relaxed from where r²SCAN left them after a search in PBEsol, and from the structures that were supplied afterwards, and corrected for its size, with r²SCAN's changes of energy in a larger supercell of 120 atoms", "program": "Our DFT code, after the semilocal runs in VASP 6.6.1, with our own scripts for the search, the relaxations and the size correction", "known_error": "As it's run here, against 9 measured levels of interstitials (all in Si or Ge), this method was 0.13 eV off on average, or 12% of the gap (28% at worst), where guessing mid-gap is 26% off. Any that it didn't find in the gap (2) count as at its edge. That missed our pass mark, since it lacked over a fifth of the levels. It gave no value for 1 more. The tests of the method as it's run here weren't blind: the calculation, and our rules for which values count, were refined after results on those cases had been seen, though nothing was fitted to them."}, "values": {"host_band_gap_eV": 2.03, "stable_charges": null, "transition_levels": [{"charges": "+2/+1", "above_valence_band_eV": null, "below_conduction_band_eV": null}, {"charges": "+1/0", "above_valence_band_eV": 0.58, "below_conduction_band_eV": 1.45}]}}, "DD-RSH-CAM": {"method": {"name": "DD-RSH-CAM supercell at one k-point, with the atoms relaxed from where r²SCAN left them after a search in PBEsol, and from the structures that were supplied afterwards, and corrected for its size, with r²SCAN's changes of energy in a larger supercell of 120 atoms", "program": "Our DFT code, after the semilocal runs in VASP 6.6.1, with our own scripts for the search, the relaxations and the size correction", "known_error": "As it's run here, against 9 measured levels of interstitials (all in Si or Ge), this method was 0.23 eV off on average, or 20% of the gap (54% at worst), and mostly too high, where guessing mid-gap is 26% off. Any that it didn't find in the gap (2) count as at its edge. That missed our pass mark, since it lacked over a fifth of the levels. It gave no value for 1 more. The tests of the method as it's run here weren't blind: the calculation, and our rules for which values count, were refined after results on those cases had been seen, though nothing was fitted to them."}, "values": {"host_band_gap_eV": 2.34, "stable_charges": null, "transition_levels": [{"charges": "+2/+1", "above_valence_band_eV": null, "below_conduction_band_eV": null}, {"charges": "+1/0", "above_valence_band_eV": null, "below_conduction_band_eV": null}]}}}, "agreement": "This defect has no settled list of stable charges in HSE06 or DD-RSH-CAM, so the functionals aren't compared on those, or on whether it has donor or acceptor levels. No level has a value in two of them. Levels that aren't settled in HSE06 and DD-RSH-CAM are left out of this comparison, and may differ more. These results aren't independent: they share the structures that were supplied, the hybrids otherwise start from r²SCAN's structures and spins, or from each other's, and try no other charge, and r²SCAN takes HSE06's band edges. At a charge of +1 the two hybrids ended in different structures. Each tried the other's only where its notes say so, and no value of r²SCAN's comes from either.", "formation_energy_from_the_elements_in_mid_gap": {"about": "The guest comes from its element at 0 K, and any atom that it replaces returns to its own, so no compound limits their chemical potentials. The Fermi level is in the middle of HSE06's gap, and each method has its own lowest charge there. The elements have r²SCAN's structures and magnetic orders in each method, but for weak moments and moves worth under 0.05 eV, and any change that r²SCAN found in a larger supercell is added in each, unless the notes on HSE06 say otherwise. Unless it's noted otherwise, the r²SCAN and rev-vdW-DF2 values are VASP's, shifted by our DFT code's difference from it on single points in r²SCAN. The HSE06 value comes from the same code and supercells as its levels, with no dispersion forces. The rev-vdW-DF2 value comes from single points in VASP on r²SCAN's structures and spins, at each charge within 0.5 eV of the lowest in r²SCAN. HSE06's and rev-vdW-DF2's formation energies haven't been checked against measurements.", "r²SCAN": {"program": "VASP, shifted towards our DFT code", "charge": 0, "energy_eV": 1.32}, "HSE06": {"no_value": "It isn't settled in this method."}, "rev-vdW-DF2": {"program": "VASP, shifted towards our DFT code", "charge": 0, "energy_eV": 1.37}, "agreement": {"on_the_sign": "they agree", "spread_eV": 0.05, "spread_as_percent_of_the_mean_size": 4}}, "explaining_quantities": {"about": "These are for the first supercell, and the charges that came out stable, except those whose energy is only an estimate. Each functional relaxes from the last one's structure, and stops once it's predicted to gain under 8 meV more (16 in r²SCAN, after its first step), so distances may be a few hundredths of an Å off its own minimum, or still the last one's. One k-point can split bonds that should be equal, by as much as 6% for a soft centre in a narrow gap, and so a splitting of that size doesn't show a real distortion. A guest's move off its site may be false too. Orbitals are Kohn–Sham ones at the supercell's one k-point, which misses the band edges, and count from that functional's own valence-band top with no correction for the cell's charge, so they aren't transition levels. The nearest atoms needn't all be bonded.", "host_band_edges_on_r²SCAN's_structure_with_the_mean_potentials_aligned": {"r²SCAN": {"valence_band_top_eV": 0.0, "conduction_band_bottom_eV": 0.79}, "HSE06": {"valence_band_top_eV": -0.82, "conduction_band_bottom_eV": 1.21}}, "host_static_permittivity_in_r²SCAN_principal_values": [9.2, 9.2, 9.2], "r²SCAN": {"moments_and_shares": "within VASP's atomic spheres", "by_charge": {"+2": {"is_settled": false, "no_atom_moved_in_this_functional": true, "nearest_atoms_Å": {"O": [1.91, 2.0], "Cu": [2.45, 2.58]}, "largest_move_of_a_host_atom_Å": 2.01, "the_cell's_moment_μB": 0, "highest_filled_orbital": {"eV": -0.21, "percent_on_the_guest": 0}, "lowest_empty_orbital": {"eV": 0.48, "percent_on_the_guest": 10}}, "0": {"nearest_atoms_Å": {"O": [1.96, 1.97], "Cu": [2.39, 2.55]}, "largest_move_of_a_host_atom_Å": 3.0, "the_cell's_moment_μB": 0, "highest_filled_orbital": {"eV": -0.03, "percent_on_the_guest": 2}, "lowest_empty_orbital": {"eV": 1.0, "percent_on_the_guest": 2}}}}, "HSE06": {"moments_and_shares": "Hirshfeld's and Voronoi's, in our DFT code", "by_charge": {"+2": {"is_settled": false, "nearest_atoms_Å": {"O": [1.87, 1.95], "Cu": [2.46, 2.58]}, "largest_move_of_a_host_atom_Å": 2.01, "the_cell's_moment_μB": 0, "highest_filled_orbital": {"eV": -0.2, "percent_on_the_guest": 0}, "lowest_empty_orbital": {"eV": 1.64, "percent_on_the_guest": 15}}, "+1": {"is_settled": false, "nearest_atoms_Å": {"O": [1.92, 1.94], "Cu": [2.5, 2.63]}, "largest_move_of_a_host_atom_Å": 3.19, "the_cell's_moment_μB": 1, "moment_on_the_guest_μB": 0.12, "highest_filled_orbital": {"eV": 0.51, "percent_on_the_guest": 13}, "lowest_empty_orbital": {"eV": 1.74, "percent_on_the_guest": 10}}, "0": {"is_settled": false, "nearest_atoms_Å": {"O": [1.95, 1.96], "Cu": [2.42, 2.56]}, "largest_move_of_a_host_atom_Å": 3.0, "the_cell's_moment_μB": 0, "highest_filled_orbital": {"eV": 0.2, "percent_on_the_guest": 6}, "lowest_empty_orbital": {"eV": 2.22, "percent_on_the_guest": 3}}}}, "DD-RSH-CAM": {"moments_and_shares": "Hirshfeld's and Voronoi's, in our DFT code", "by_charge": {"+2": {"is_settled": false, "nearest_atoms_Å": {"O": [1.86, 1.93], "Cu": [2.49, 2.57]}, "largest_move_of_a_host_atom_Å": 2.03, "the_cell's_moment_μB": 0, "highest_filled_orbital": {"eV": -0.11, "percent_on_the_guest": 0}, "lowest_empty_orbital": {"eV": 2.09, "percent_on_the_guest": 14}}, "+1": {"is_settled": false, "nearest_atoms_Å": {"O": [2.26, 2.29], "Cu": [2.41, 2.41, 2.42, 2.42, 2.43, 2.44]}, "largest_move_of_a_host_atom_Å": 0.44, "the_cell's_moment_μB": 1, "moment_on_the_guest_μB": 0.04, "highest_filled_orbital": {"eV": 0.81, "percent_on_the_guest": 22}, "lowest_empty_orbital": {"eV": 2.92, "percent_on_the_guest": 18}}, "0": {"is_settled": false, "nearest_atoms_Å": {"O": [1.94, 1.95], "Cu": [2.45, 2.57]}, "largest_move_of_a_host_atom_Å": 3.0, "the_cell's_moment_μB": 0, "highest_filled_orbital": {"eV": 0.44, "percent_on_the_guest": 8}, "lowest_empty_orbital": {"eV": 2.73, "percent_on_the_guest": 3}}}}}, "structure": {"host": {"relaxed_in": "r²SCAN", "relaxed_by": "our DFT code", "origin_choice": 2, "cell": {"a": 4.247}, "sites": [["Cu", "4b", 0, 0, 0], ["O", "2a", 0.25, 0.25, 0.25]], "starting_structure": "a measured one from the Crystallography Open Database"}, "defect_in_r²SCAN": {"supercell_vectors_Å": [[0.0, -4.247, -8.493], [-8.493, 0.0, 4.247], [-4.247, 8.493, 0.0]], "the_16_nearest_atoms_from_the_guest_by_charge_Å": {"+2, not settled": [["O", -0.38, 1.07, -1.54], ["O", 1.6, -0.99, 0.66], ["Cu", -1.67, 0.07, 1.79], ["Cu", -1.62, -1.97, -0.36], ["Cu", 2.59, 0.07, -0.58], ["Cu", -1.49, 2.22, -0.59], ["Cu", 0.54, -2.08, 1.73], ["Cu", 0.56, 2.12, 1.69], ["O", -2.75, -0.93, 0.66], ["Cu", -1.54, 0.11, -2.62], ["O", -0.5, 1.1, 2.79], ["Cu", 0.59, -1.94, -2.54], ["Cu", 2.66, 0.0, 1.92], ["O", -0.47, -2.95, -1.42], ["Cu", 0.7, 2.15, -2.56], ["Cu", 2.58, -2.33, -0.28]], "0": [["O", 0.48, 1.9, 0.01], ["O", 1.41, -0.71, 1.18], ["Cu", -1.4, -0.65, -1.83], ["Cu", -2.51, 0.46, 0.0], ["Cu", -1.15, 1.67, -1.63], ["Cu", -1.69, -2.07, 0.38], ["Cu", 0.62, -2.08, -1.74], ["Cu", -1.1, 2.63, 0.67], ["Cu", -1.68, 0.11, 2.42], ["Cu", 0.56, -1.81, 2.41], ["Cu", 2.59, -1.88, 0.34], ["Cu", 2.7, 0.19, -1.73], ["O", -0.52, -3.12, -0.68], ["Cu", 1.06, 2.68, -1.53], ["O", -2.8, -0.96, 1.42], ["O", 1.61, -0.89, -2.75]]}}}, "notes": {"on all the methods": ["Charges from +2 to 0 were calculated, in a supercell of 54 atoms whose images lie 9.5 Å apart. There, at one mean-value k-point, away from Γ, VASP relaxed 47 defect structures with PBEsol, and then, with r²SCAN, the best at each charge that the defect held. A relaxation stops, often at its first step in the second functional, once it is predicted to gain under 4 meV more in the first or 8 meV in the second (16 after its first step), and that gain is counted. One that runs out of steps may have up to 50 meV left. The size correction (after Kumagai and Oba) uses a static permittivity of 9.2. Of the structures in PBEsol, 36 began from random places, at charges of +2, +1 and 0. Where PBEsol left other forms near the best there, the lowest few were relaxed in r²SCAN too. Last, two in PBEsol began from the best structure of a nearby charge. That stage, with its finds carried to nearby charges, lowered the first supercell's own state by 0.32 eV at +2. Since the first supercell's size can decide between close structures, one more of them, at a charge of +1, was relaxed in r²SCAN in a larger one too. No clearly lower state came of that. After all that, two more structures were supplied, since other runs of ours suggested a lower state or a further stable charge. At 0 there was one that we had reached by relaxations, at this charge or others, from a structure that a separate search of ours by DFT had found for the same defect in another supercell. At +1 there was one that we had reached by relaxations, at this charge or others, from a starting structure with the guest in a host atom's place and that atom beside it. Each was relaxed in r²SCAN in the first supercell and, if it was sound there, in the larger one, which decides. That lowered r²SCAN's own state by 0.15 eV at +1 and 0.71 eV at 0. Each form that we had reached so was also tried in PBEsol at any nearby charge where it seemed promising, and only the best were supplied.", "But for what was supplied, only its likeliest places and some random ones were calculated, so a lower one may have been missed.", "A guest that takes a host atom's site, and leaves that atom between the others, can count as this defect too, but the search often misses such forms. The values aren't compared with those of the two as separate defects, which may cost less.", "At a charge of +2 and 0 it has pushed one Cu so far that it may have taken that atom's site, and left that atom as the interstitial. The two may then cost less apart.", "Only the nearest neighbours are listed, so longer bonds may be left out.", "Every value leaves out spin–orbit coupling, which in r²SCAN narrows the host's gap by 0.09 eV (11%).", "The host was relaxed with its symmetry kept. On a coarser k-mesh that both codes took, VASP's gap with the supercell's PAW files differs from our DFT code's in HSE06 by +0.007 eV (+0.4%), and in DD-RSH-CAM by +0.018 eV (+0.8%).", "DD-RSH-CAM's share of exact exchange comes from the electronic permittivity in r²SCAN, and wasn't made self-consistent. Fitted to the screening in the random-phase approximation on r²SCAN's bands, its inverse range is 1.37 Å⁻¹.", "The search can still miss a lower structure. In 91 settled defects of a random sample, twelve further random starting structures at each charge that they held lowered the least energy at some Fermi level by over 0.1 eV in 11, in r²SCAN's first supercell. The median of those falls was 0.4 eV (17% of the gap), and the largest 1.9 eV. Counting unstable charges too, 27 of 424 states fell by over 0.1 eV. This record's values include no such further random structures.", "At a charge of +2, the stage with random starts replaced the search's earlier state, for a gain of under 0.5 eV. That earlier state didn't go on to any larger supercell or hybrid, where it could be the lower. ", "To scale any error here, 0.1 eV is 4.9% of this crystal's gap in HSE06. The tests and other runs of ours that the methods' notes cite mostly used earlier builds of the programs."], "on r²SCAN": ["Aligned by the mean electrostatic potential, HSE06's valence-band top lies 0.82 eV below r²SCAN's, and its conduction-band bottom 0.42 eV above r²SCAN's, whose gap is 0.79 eV with the supercell's settings. Unless it is said below, a deep level stays put while those edges move, so its depth changes by that edge's shift.", "With r²SCAN, VASP also relaxed the states that are stable or nearly so in a larger supercell, of 120 atoms whose images lie 12.7 Å apart, and corrected them likewise. That changed their energies by −0.08 eV at +2, −0.03 eV at +1 and +0.07 eV at 0. The results include those changes, while the structures and the relaxation that follows a capture are the first cell's. Any other charge takes the change of the nearest one that was repeated. Counting from the valence-band top, the first cell alone gave (+2/0) at 0.41 eV. Not all of that is settled.", "At a charge of +2, it has 2 O at 1.91 to 2.00 Å, and one Cu atom has moved 2.0 Å away from it. At a charge of 0, it has 2 O at 1.96 Å, and one Cu atom has moved 3.0 Å away from it.", "These energies put the crystal 34 meV per atom above its competing phases of other formulas, so it is taken as level with them, which narrows the chemical potentials' range or fixes them. From its element at 0 K, whatever else that would form, it costs 1.71 eV less.", "The following capture's numbers are only for information, and aren't settled, since the energy of one of its two charges isn't. At a charge of +2 the defect can capture an electron from the conduction-band bottom, which frees 1.54 eV. The atoms then rearrange, by 24.4 amu^½ Å in mass-weighted distance, and give 0.36 eV to phonons, so the emission peaks at 1.17 eV. Of that relaxation, 0.05 eV is the correction for the cell's size, mostly for the ions' polarisation beyond it. The motion and its forces are only those within the cell. An atom moves by 1.5 Å or more, even to the nearest copy of the final structure. Any error in HSE06's gap passes into these energies. So this capture's relaxation may include a step from one well to another, which one pair of parabolas doesn't describe, and no phonon energy, Huang–Rhys factor, barrier or width is given. The two charges' structures weren't found in matching places and orientations, and copies that are alike in the crystal can differ in energy in this supercell at its one k-point. So the final state was relaxed again from its copy nearest the initial structure, and ended 0.05 eV higher. The relaxation above is to the state as first found, and is unsure by at least that difference, which is 15% of it. This capture is at the level (+2/+1), 0.49 eV above the valence-band top and 1.54 eV below the conduction-band bottom. That isn't among the levels above, since the state at a charge of +1 misses being stable by 0.01 eV where it comes nearest. In that state, with one unpaired electron and 49% of the atoms' spin on three Cu and one O, it has 2 O at 1.94 Å, and one Cu atom has moved 3.2 Å off its site.", "No run was made at a negative charge, since the search stops where PBEsol shows no level of the defect's own for more electrons, so such a state isn't ruled out.", "At a charge of +2, but for the move of the valence-band top to HSE06's, holes are bound hardly more deeply than in the perfect crystal, if at all, and may lie on the host. So that charge isn't counted. Whether a charge more positive than 0 is stable isn't known, since that turns on an energy that this method can't give.", "These numbers aren't settled, and are only for information. With the Fermi level at the valence-band top, the formation energy came out at 2.06 eV at a charge of +2 and 2.55 eV at +1. Counted from the valence-band top, the runs put the level (+2/0) at 0.49 eV.", "O₂ is taken as no richer than at 1000 K and 1 bar, and all else is at 0 K.", "The chemical potentials rest on energies at 0 K in r²SCAN, by our DFT code, of the elements, the host and any competing phases, each relaxed within its symmetry and searched for lower magnetic states in small cells. Those phases were picked from lists of known and predicted crystals by earlier calculations and learned potentials' estimates, so one may have been missed. Unmeasured cells that seem to be only the host with a little of the guest weren't counted.", "Between the charges +2 and 0 this Zn's Bader charge changes by only 0.12 e, so the carriers that make that difference probably lie mostly on the host's atoms."], "on HSE06": ["Our DFT code then relaxed the perfect cell and five of the defect's structures in HSE06, on the same lattice. The perfect cell's atoms hardly moved. The valence-band top is the perfect cell's highest level, moved by HSE06's step from its k-point to the true top, and the gap of 2.0 eV is HSE06's by our DFT code.", "The study in r²SCAN has these doubts. At a charge of +2, but for the move of the valence-band top to HSE06's, holes are bound hardly more deeply than in the perfect crystal, if at all, and may lie on the host. So that charge isn't counted. Whether a charge more positive than 0 is stable isn't known, since that turns on an energy that this method can't give. The hybrid started only from what was supplied, and from that study's structures, so a level beside a charge of +2 isn't settled here either.", "At each structure's end our DFT code searched for a lower electronic state, with the net spin free. The atoms were held in that search, so it can miss a state that is lower only once they have moved. For the states that count it found none more than 0.03 eV lower.", "Last, this hybrid relaxed the defect straight from each supplied structure. At +1 and 0 that gave the state that counts, whose gain on relaxing is from there.", "With r²SCAN, VASP also relaxed the states that are stable or nearly so in a larger supercell, of 120 atoms whose images lie 12.7 Å apart, and corrected them likewise. That changed their energies by −0.08 eV at +2, −0.03 eV at +1 and +0.07 eV at 0. HSE06 wasn't run in that cell, and its energies at those charges are given the same changes. Any other charge takes the change of the nearest one that was repeated.", "As the Fermi level rises through the gap, the defect's charge seems to go from +2 to +1, then 0. (+2/+1) isn't settled, and came out 0.55 eV above the valence-band top and 1.48 eV below the conduction-band bottom. (+1/0) lies 0.58 eV above the valence-band top and 1.45 eV below the conduction-band bottom. No negative state was found to be stable in the gap.", "Counting from the valence-band top, the study from r²SCAN's energies, in the same gap, has (+2/0) at 0.49 eV. Not all of that study's levels are settled.", "At a charge of +2, it has 2 O at 1.87 to 1.95 Å, and one Cu atom has moved 2.0 Å away from it. At a charge of +1, with one unpaired electron and 55% of the atoms' spin on two Cu, one Zn and one O, it has 2 O at 1.93 Å, and one Cu atom has moved 3.2 Å off its site. At a charge of 0, it has 2 O at 1.95 Å, and one Cu atom has moved 3.0 Å away from it.", "The defect's own relaxation in HSE06 gained 0.07 eV at +2, 0.05 eV at +1 and 0.10 eV at 0.", "At a charge of +1 the defect can capture an electron from the conduction-band bottom, which frees 1.45 eV. Its luminescence isn't settled, since in one parabola the forces would account for under half of the relaxation within the cell (as where a bond forms or breaks, or more rarely where one k-point sets the two states' unlike orientations apart in energy). The atoms then move, by 17.3 amu^½ Å in mass-weighted distance. Any error in HSE06's gap passes into these energies. So this capture's relaxation may include a step from one well to another, which one pair of parabolas doesn't describe, and no phonon energy, Huang–Rhys factor, barrier or width is given.", "No run was made at a negative charge, since the search stops where PBEsol shows no level of the defect's own for more electrons, so such a state isn't ruled out."], "on DD-RSH-CAM": ["Our DFT code then relaxed the perfect cell and five of the defect's structures in DD-RSH-CAM, on the same lattice. The perfect cell's atoms hardly moved. The valence-band top is the perfect cell's highest level, moved by DD-RSH-CAM's step from its k-point to the true top, and the gap of 2.3 eV is DD-RSH-CAM's by our DFT code. DD-RSH-CAM's share of exact exchange falls from 100% at short range to 12% at long range, which is the inverse of the crystal's electronic permittivity, and is half way between at 0.3 Å. In our tests DD-RSH-CAM gives Cu₂O its measured gap, but makes those of CuCl, CuBr and CuI 0.5 to 0.8 eV too wide.", "The study in r²SCAN has these doubts. At a charge of +2, but for the move of the valence-band top to HSE06's, holes are bound hardly more deeply than in the perfect crystal, if at all, and may lie on the host. So that charge isn't counted. Whether a charge more positive than 0 is stable isn't known, since that turns on an energy that this method can't give. The hybrid started only from what was supplied, and from that study's structures, so a level beside a charge of +2 isn't settled here either.", "At a charge of +1 the relaxation missed a lower structure, that of the next charge, so its levels aren't settled.", "At each structure's end our DFT code searched for a lower electronic state, with the net spin held, since that search didn't finish in the perfect cell. The atoms were held in that search, so it can miss a state that is lower only once they have moved. For the states that count it found none more than 0.03 eV lower.", "Last, this hybrid relaxed the defect straight from each supplied structure. At 0 that gave the state that counts, whose gain on relaxing is from there. At +1 that came to no usable end.", "With r²SCAN, VASP also relaxed the states that are stable or nearly so in a larger supercell, of 120 atoms whose images lie 12.7 Å apart, and corrected them likewise. That changed their energies by −0.08 eV at +2, −0.03 eV at +1 and +0.07 eV at 0. DD-RSH-CAM wasn't run in that cell, and its energies at those charges are given the same changes. Any other charge takes the change of the nearest one that was repeated. But the hybrid's state takes −0.08 eV at +1 instead, which is r²SCAN's change for another of its structures or spins.", "As the Fermi level rises through the gap, the defect's charge seems to go from +2 to +1, then 0. (+2/+1) isn't settled, and came out 0.66 eV above the valence-band top and 1.68 eV below the conduction-band bottom. (+1/0) isn't settled, and came out 1.45 eV above the valence-band top and 0.89 eV below the conduction-band bottom. No negative state was found to be stable in the gap.", "Counting from the valence-band top, the study from r²SCAN's energies, in HSE06's gap of 2.0 eV, has (+2/0) at 0.49 eV. That puts (+2/0) 1.55 eV below HSE06's conduction-band bottom. Not all of that study's levels are settled.", "At a charge of +2, it has 2 O at 1.86 to 1.93 Å, and one Cu atom has moved 2.0 Å away from it. At a charge of +1, with one unpaired electron, it has 2 O at 2.27 Å and 6 Cu at 2.41 to 2.44 Å. At a charge of 0, it has 2 O at 1.94 Å, and one Cu atom has moved 3.0 Å away from it.", "The defect's own relaxation in DD-RSH-CAM gained 0.15 eV at +2, 0.08 eV at +1 and 0.28 eV at 0.", "The following capture's numbers are only for information, and aren't settled, since its level isn't. At a charge of 0 the defect can capture a hole from the valence-band top, which frees 1.45 eV. Its luminescence isn't settled, since with the atoms held the charge of +1 came out below its relaxed state, so these numbers are only for information. The relaxation is −0.24 eV within the cell, and −0.24 eV with the correction for its size, which would put the emission's peak at 1.69 eV.", "No run was made at a negative charge, since the search stops where PBEsol shows no level of the defect's own for more electrons, so such a state isn't ruled out."]}, "run_times": ["HSE06 single point, with a search for lower states, in our DFT code (54 atoms): 450 s on 8 vCPUs (AMD EPYC).", "HSE06 relaxation, with a search for lower states, in our DFT code, 4 runs (54 to 55 atoms): 210 to 1,559 s each on 8 vCPUs (AMD EPYC, Intel Xeon).", "HSE06 band edges of the host in our DFT code (6 atoms): 7 s on 16 vCPUs (AMD EPYC).", "DD-RSH-CAM single point, with a search for lower states, in our DFT code (54 atoms): 2,666 s on 8 vCPUs (AMD EPYC).", "DD-RSH-CAM relaxation, with a search for lower states, in our DFT code, 4 runs (54 to 55 atoms): 504 to 2,382 s each on 8 vCPUs (AMD EPYC, Intel Xeon).", "DD-RSH-CAM band edges of the host in our DFT code (6 atoms): 8 s on 16 vCPUs (AMD EPYC).", "HSE06 relaxation, with a search for lower states, in our DFT code, 3 runs (55 atoms): 18 to 22 s each on one H100.", "HSE06 single point, with a search for lower states, in our DFT code (55 atoms): 10 s on one H100.", "DD-RSH-CAM relaxation, with a search for lower states, in our DFT code, 3 runs (54 to 55 atoms): 16 to 56 s each on one H100.", "DD-RSH-CAM single point, with a search for lower states, in our DFT code (55 atoms): 53 s on one H100.", "HSE06 single point of a reference in our DFT code (2 atoms): 28 s on 8 vCPUs (AMD EPYC).", "r²SCAN single point, with a search for lower states, in our DFT code, 3 runs (54 to 55 atoms): 68 to 99 s each on 8 vCPUs (AMD EPYC 9755, Intel Xeon).", "r²SCAN single point of a reference in our DFT code (2 atoms): 6 s on 8 vCPUs (AMD EPYC).", "G₀W₀ of the host in our DFT code (6 atoms): 28 s on 16 vCPUs (Intel Xeon).", "G₀W₀ of a doped supercell in our DFT code, 2 runs (55 atoms): 60 to 78 s each on 16 vCPUs (Intel Xeon, Intel Xeon 6975P-C)."]}